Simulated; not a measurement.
{"formula": "Rb2Be2Si2O7", "space_group": "Pnn2", "property": "surface energy and band edges", "of": {"face": "(0 1 0)", "terminations": ["Rb2O, with Si at 1.64 Å beneath it as cut", "Si, with Be2O6 at 0.43 Å beneath it as cut"]}, "method": {"name": "r²SCAN on a slab, with HSE06 for the band edges that are marked so", "program": "dft", "known_error": "In our tests on ten faces, ionisation energies were on average 0.4 eV off in HSE06 and 0.8 in r²SCAN, and up to 1.1 and 1.7 too low (MgO), and seven faces' affinities 0.3 and 0.4 eV off on average, and up to 0.9 and 1.2; the surface energy is untested."}, "notes": ["The band edges are the crystal's own, and leave out the face's states in the gap, which either side may hold.", "The cut breaks 17.4 Rb–O (2.86 to 3.48 Å) and 2.2 Si–O (1.64 Å) bonds per nm², besides 2.2 Rb–O (3.56 Å) contacts, for the two new faces together.", "The slab's two sides differ, so its energy and stress are their means, and any pair of numbers is in the order of the terminations.", "The slab is bare and stoichiometric. A learned potential (PET-OMat) chose its cut and starting positions, from which r²SCAN relaxed it, with its middle held. A reconstruction may have been missed.", "The remaining notes are on the crystal's structure and ground state.", "The gap in r²SCAN is typically 20 to 30% too narrow, by our tests."], "caution": "Some of these results are doubtful; see the notes after them.", "structure": {"cell": {"a": 5.146, "b": 8.307, "c": 8.917}, "sites": [["Rb", "2a", 0, 0, 0], ["Rb", "2b", 0, 0.5, 0.0518], ["Be", "4c", 0.0026, 0.257, 0.6869], ["Si", "4c", 0.0022, 0.1976, 0.3561], ["O", "2a", 0, 0, 0.3665], ["O", "4c", 0.0765, 0.2634, 0.5208], ["O", "4c", 0.215, 0.2461, 0.8064], ["O", "4c", 0.2166, 0.2499, 0.2334]], "relaxed_in": "r²SCAN", "starting_structure": "a calculated one from the Materials Project", "slab": {"atoms": 78, "thickness_A": 24.9, "surface_cell": {"a": 5.15, "b": 8.92, "gamma": 90.0}}}, "values": {"mean_surface_energy_J_per_m2": 0.8, "ionisation_energy_eV": [4.74, 6.55], "electron_affinity_eV": [-0.36, 1.45], "ionisation_energy_hse06_eV": [5.58, 7.39], "electron_affinity_hse06_eV": [-0.65, 1.15], "filled_surface_states_above_valence_top_eV": 0.9, "mean_tensile_surface_stress_averaged_over_directions_N_per_m": -0.1, "outer_atoms_move_out_from_slab_middle_A": [{"Rb": {"least": -0.27, "greatest": -0.16}, "O": -0.09}, {"Si": -0.31}]}, "ground_state": {"method": "r²SCAN", "program": "dft", "energy_above_hull_meV_per_atom": 2, "magnetic_order": "none"}, "notes_on_the_results": {"notes": ["The slab's lowest empty level lies 0.9 eV below the crystal's conduction band. It isn't counted as a state of the face, since it is bound by under 0.7 eV, if at all, and so probably spreads into the vacuum.", "Another cut of this face, which the learned potential puts about as low or lower, wasn't calculated to the end or failed a check."]}, "run_times": {"this_property": ["The learned potential PET-OMat, first guess at the structure, which DFT may not use (26 atoms): 10 s on 4 vCPUs (AMD EPYC).", "The learned potential PET-OMat, screening and relaxations of candidate slabs, 5 runs: from 3.8 min (at most 128 atoms, 1 face) to 16 min (at most 128 atoms, 13 faces) on 16 vCPUs, summing to 35 min.", "r²SCAN single point, 16 runs: from 16 s (52 atoms, 6 k-points, cell with vacuum) to 7.2 min (156 atoms, 30 k-points, cell with vacuum) on 16 vCPUs, summing to 34 min.", "r²SCAN single point, 4 runs: from 16 s (26 atoms, 36 k-points) to 33 s (52 atoms, 16 k-points) on 4 vCPUs (AMD EPYC), summing to 95 s.", "r²SCAN relaxation in a fixed cell, 5 runs (cell with vacuum): from 34 s (52 atoms, 8 k-points, 6 steps) to 1.8 min (104 atoms, 4 k-points, 13 steps) on 16 vCPUs (AMD EPYC), summing to 5.8 min.", "r²SCAN single point with band energies, 2 runs (cell with vacuum): 86 s (78 atoms, 12 k-points, bands at 29 k-points) and 1.8 min (104 atoms, 9 k-points, bands at 20 k-points) on 16 vCPUs (AMD EPYC).", "r²SCAN single point with band energies, 2 runs (26 atoms, bands at 1 k-point): 14 s (16 k-points) and 15 s (24 k-points) on 4 vCPUs (AMD EPYC).", "HSE06 single point with band energies (26 atoms, 16 k-points, bands at 1 k-point): 30 s on 16 vCPUs (AMD EPYC).", "HSE06 single point (52 atoms, 6 k-points, cell with vacuum): 63 s on 16 vCPUs (AMD EPYC).", "Together these used 21 vCPU-hours.", "These runs were for 6 cuts of its faces together."]}}